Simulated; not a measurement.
{"formula": "AgAu3", "space_group": "P6_3/mmc", "property": "Bader charges", "method": {"name": "r²SCAN, with Bader's analysis of the density", "program": "our DFT code", "known_error": "In our tests on over 100 crystals, our DFT code's and VASP's mean charges of an element differed by 0.01 e in the median, and by about 0.3 e at most, in perchlorates, where our DFT code's match a calculation with all the electrons."}, "notes": ["A Bader charge is not an oxidation state: in a salt it's usually smaller, and in an alloy it also counts how the atoms share the space.", "Our own script averages the atoms' charges, and gives any maximum of the density on a bond between two like atoms of a non-metal or metalloid to those atoms.", "Electrons between the atoms, as in an electride, count as an atom's unless the density has a maximum there.", "The values leave out spin–orbit coupling."], "values": {"mean_charges_e": {"Ag": 0.3, "Au": -0.1}, "mean_basin_volumes_Å3": {"Ag": 15.2, "Au": 18.3}}, "structure": {"cell": {"a": 5.779, "c": 4.84}, "sites": [["Ag", "2c", "1/3", "2/3", 0.25], ["Au", "6h", 0.8329, 0.6658, 0.25]], "relaxed_in": "r²SCAN", "starting_structure": "a calculated one from the Materials Project"}, "ground_state": {"method": "r²SCAN", "program": "our DFT code", "energy_above_hull_meV_per_atom": 10, "magnetic_order": "none"}, "notes_on_the_results": {"notes": ["The remaining notes are on the crystal's structure and ground state.", "The crystal lies 10 meV per atom above another structure of this formula, one from the Materials Project in space group Pm-3m."]}, "run_times": {"this_property": ["Our DFT code, r²SCAN single point with Bader charges (8 atoms, 810 k-points): 31 s on 4 vCPUs (Intel Xeon)."]}}